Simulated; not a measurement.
{"formula": "NiTa2O6", "space_group": "P321", "property": "magnetic ordering temperature, exchange couplings and magnons", "method": {"name": "r²SCAN+U (U = 2.4 eV on Ni) fit to collinear orders' energies, with a classical Monte Carlo", "program": "The DFT code and UppASD 6.0.2", "known_error": "On oxides and fluorides with a U it was mostly too low, and came within a quarter of the measured ordering temperature for 7 of 9 in our first test but only 1 of 11 in a second, where it gave 0.1 to 2 times the measured one, and it was far too high for a ferromagnetic iodide."}, "notes": ["These values belong to the calculated collinear order, which may well not be the real one, and another order would have others.", "The couplings are from the energies of collinear orders, with the relaxed crystal held. 14 runs were made, in cells of up to 54 atoms. The k-meshes have 16 to 36 points.", "The model leaves out anisotropy, which can hold a collinear order against a small gain.", "The Curie–Weiss temperature is much rougher than an ordering temperature, and can have the wrong sign where couplings compete.", "A coupling's neighbours are the number of such pairs that an atom of its first site has, on average.", "With the same couplings, quantum spins S would have mean-field and Curie–Weiss temperatures (S + 1)/S times as large as these classical ones.", "With a U the couplings and magnons may still be too strong. Classical spins order too low, which can hide that in the temperature.", "An element's sites are numbered as they come in the structure.", "The values leave out spin–orbit coupling.", "The remaining notes are on the crystal's structure and ground state.", "In our tests on oxides of divalent Mn or Ni, the gap in r²SCAN with a U was mostly too narrow, by up to 1.8 eV.", "With spin–orbit coupling a gap in r²SCAN+U is usually too narrow, so it needn't be nearer the real one than the gap without.", "r²SCAN+U can choose the wrong magnetic order, or give one to a crystal that really has none."], "caution": "Some of these results are doubtful; see the notes after them.", "structure": {"cell": {"a": 8.646, "c": 4.571}, "sites": [["Ni", "1a", 0, 0, 0], ["Ni", "2d", "1/3", "2/3", 0.4952], ["Ta", "3e", 0.6376, 0, 0], ["Ta", "3f", 0.3034, 0, 0.5], ["O", "6g", 0.1021, 0.5427, 0.7385], ["O", "6g", 0.1103, 0.8796, 0.7643], ["O", "6g", 0.2118, 0.7793, 0.2572]], "relaxed_in": "r²SCAN+U (U = 2.4 eV on Ni)", "starting_structure": "a calculated one from the Alexandria database"}, "values": {"curie_temperature_K": null, "mean_field_temperature_K": null, "curie_weiss_temperature_K": -5.7, "model_keeps_the_order": false, "magnon_bandwidth_meV": null, "mean_spins_with_what_they_induce_μB": {"Ni1": 2.0, "Ni2": 2.0}, "chief_couplings": [{"pair": "Ni1–Ni1", "distance_Å": 4.57, "neighbours": 2, "spins": "parallel", "J_meV": -1.07}, {"pair": "Ni1–Ni1", "distance_Å": 8.65, "neighbours": 6, "spins": "parallel", "J_meV": -0.01}, {"pair": "Ni2–Ni2", "distance_Å": 4.57, "neighbours": 2, "spins": "parallel", "J_meV": -0.21}, {"pair": "Ni2–Ni2", "distance_Å": 4.99, "neighbours": 3, "spins": "opposed", "J_meV": -0.12}, {"pair": "Ni2–Ni2", "distance_Å": 6.74, "neighbours": 3, "spins": "opposed", "J_meV": -0.24}, {"pair": "Ni1–Ni2", "distance_Å": 5.48, "neighbours": 6, "spins": "half opposed", "J_meV": 0.01}, {"pair": "Ni1–Ni2", "distance_Å": 5.5, "neighbours": 6, "spins": "half opposed", "J_meV": 0.04}]}, "measured": ["Measured on Ta2NiO6 (P42/mnm): Curie-Weiss temperature -32 K (from the magnetic susceptibility, on a powder)."], "ground_state": {"method": "r²SCAN+U", "program": "dft", "energy_above_hull_meV_per_atom": 0, "magnetic_order": "ferrimagnetic", "kind_of_order_is_decided_in_this_method": false}, "notes_on_the_results": {"notes": ["They are fitted to E = −Σ J e·e over pairs of unit vectors, so a positive J favours parallel spins. There are 7 couplings, out to 8.6 Å, which take in those of longer bonds. The fit has no separate term for 3 bonds within that reach. The fit misses the energies by 0.00 meV per spin, where those energies span 1.5 meV per spin. One of the orders lies 0.71 meV per spin below the calculated order.", "All of one atom's couplings add up to: Ni1 −2.20, Ni2 +0.64 meV. In such a sum each counts as positive where it favours this order. In the model, parallel spins lie 0.59 meV per spin above this order, with the structure held.", "Cooled in UppASD, the model ends in a spiral or canted state, 0.79 meV per spin below this order. In that state the Ni1–Ni1 pairs at 4.57 Å that are parallel in this order have a mean cosine of −0.98, and the Ni2–Ni2 pairs at 4.57 Å that are parallel in this order have a mean cosine of −0.50.", "In a classical Monte Carlo (UppASD) the cooled state orders at 1.6 K, against 8.4 K in mean field. Since that state isn't the collinear order that was calculated, neither of its temperatures is given as a value. In a ferrimagnet the Curie–Weiss temperature describes only the susceptibility far above the transition, and says little about the transition itself.", "The remaining notes are on the crystal's structure and ground state.", "The magnetic order is undecided, since the lowest states are too close to rank with confidence.", "The gap depends on the order: in r²SCAN+U and on the same k-points, another state, with opposed spins and no net moment, has a gap that is 0.12 eV wider."]}, "run_times": {"this_property": ["r²SCAN+U single point, 3 runs (27 atoms, 36 k-points, spin-polarised): 38 to 52 s each on 4 vCPUs (AMD EPYC), summing to 2.1 min.", "r²SCAN+U single point, 11 runs (54 atoms, spin-polarised): from 22 s (16 k-points) to 33 s (18 k-points) on 16 vCPUs (AMD EPYC), summing to 5.1 min.", "UppASD, classical Heisenberg Monte Carlo temperature scan with the model's ground state (3 spins and 24 couplings per cell, supercells of some thousands of spins): 32 s on 16 vCPUs (AMD EPYC).", "Together these used 98 vCPU-minutes."]}}